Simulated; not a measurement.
{"formula": "K3Mo2O7Br", "space_group": "P6_3/mmc", "property": "electric field gradients and quadrupole couplings", "method": {"name": "r²SCAN", "program": "dft", "known_error": "In our tests on 74 crystals, 83 quadrupole couplings of various elements lay typically 10% from the measured ones, and within 25% four times in five, though small ones can be far off."}, "notes": ["The gradients are for atoms at rest. Vzz is the tensor's principal value of largest size. A coupling is the size of eQVzz/h, for the isotope's tabulated quadrupole moment Q (Stone, IAEA, INDC(NDS)-0833, 2021). A site's number counts its element's sites in the structure's order.", "The remaining notes are on the crystal's structure and ground state.", "In a wide-gap oxide of Ti, V, Nb, Ta, Mo or W, the gap in r²SCAN is typically 0 to 15% below the measured edge of absorption, by our tests."], "caution": "Some of these results are doubtful; see the notes after them.", "structure": {"cell": {"a": 5.997, "c": 15.626}, "sites": [["K", "2c", "1/3", "2/3", 0.25], ["K", "4f", "1/3", "2/3", 0.5409], ["Mo", "4e", 0, 0, 0.13], ["O", "2b", 0, 0, 0.25], ["O", "12k", 0.157, 0.314, 0.0917], ["Br", "2d", "1/3", "2/3", 0.75]], "relaxed_in": "r²SCAN", "starting_structure": "a calculated one from the Materials Project"}, "values": {"sites": {"K1": {"Vzz_1e21_V_per_m2": -0.86, "asymmetry": 0.0, "isotope": "39K", "quadrupole_coupling_size_MHz": 1.25, "highest_NQR_line_MHz": 0.623}, "K2": {"Vzz_1e21_V_per_m2": -1.91, "asymmetry": 0.0, "isotope": "39K", "quadrupole_coupling_size_MHz": 2.78, "highest_NQR_line_MHz": 1.39}, "Mo": {"Vzz_1e21_V_per_m2": -0.069, "asymmetry": 0.0, "isotope": "95Mo", "quadrupole_coupling_size_MHz": 0.037, "highest_NQR_line_MHz": 0.011}, "O1": {"Vzz_1e21_V_per_m2": 6.3, "asymmetry": 0.0, "isotope": "17O", "quadrupole_coupling_size_MHz": 3.9, "highest_NQR_line_MHz": 1.17}, "O2": {"Vzz_1e21_V_per_m2": -2.19, "asymmetry": 0.91, "isotope": "17O", "quadrupole_coupling_size_MHz": 1.36, "highest_NQR_line_MHz": 0.364}, "Br": {"Vzz_1e21_V_per_m2": 0.65, "asymmetry": 0.0, "Vzz_axis": "along c (towards a neighbouring K)", "isotope": "79Br", "quadrupole_coupling_size_MHz": 4.88, "highest_NQR_line_MHz": 2.44}}}, "ground_state": {"method": "r²SCAN", "program": "dft", "energy_above_hull_meV_per_atom": 12, "magnetic_order": "none"}, "notes_on_the_results": {"notes": ["By Löwdin's projections, Br's p orbital along the axis of Vzz holds 1.91 electrons, and the two across it 1.92 each on average. These counts move charge from anions to cations, so they compare only between sites with like neighbours, and to about 0.03 electron. In our tests an imbalance of under 0.2 electron followed the gradient poorly.", "Where the asymmetry is near 1, Vzz's sign and axis say little."]}, "run_times": {"this_property": ["r²SCAN single point with electric field gradients (26 atoms, 147 k-points): 7 s on 16 vCPUs (AMD EPYC).", "r²SCAN single point (26 atoms, 147 k-points): 15 s on 16 vCPUs (AMD EPYC).", "Together these used 5.9 vCPU-minutes."]}}